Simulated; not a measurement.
{"formula": "PdS", "space_group": "P4_2/mmc", "property": "electric field gradients and quadrupole couplings", "method": {"name": "r²SCAN", "program": "dft", "known_error": "In our tests on 74 crystals, 83 quadrupole couplings of various elements lay typically 10% from the measured ones, and within 25% four times in five, though small ones can be far off."}, "notes": ["The gradients are for atoms at rest. Vzz is the tensor's principal value of largest size. A coupling is the size of eQVzz/h, for the isotope's tabulated quadrupole moment Q (Stone, IAEA, INDC(NDS)-0833, 2021)."], "caution": "The crystal's structure or ground state is in some doubt; see the notes after the results.", "structure": {"cell": {"a": 3.498, "c": 6.164}, "sites": [["Pd", "2c", 0, 0.5, 0], ["S", "2e", 0, 0, 0.25]], "relaxed_in": "r²SCAN", "starting_structure": "a calculated one from the Alexandria database"}, "values": {"sites": {"Pd": {"Vzz_1e21_V_per_m2": null}, "S": {"Vzz_1e21_V_per_m2": 4.01, "asymmetry": 0.0, "Vzz_axis": "along c", "isotope": "33S", "quadrupole_coupling_size_MHz": 6.73, "highest_NQR_line_MHz": 3.37}}}, "ground_state": {"method": "r²SCAN", "program": "dft", "energy_above_hull_meV_per_atom": 8, "magnetic_order": "none"}, "notes_on_the_results": {"notes": ["In 10²¹ V/m², Vzz comes out as −4.12 (asymmetry 0.42) at Pd. That isn't given as a value, since it's what is left of large parts that cancel, on which our codes have disagreed.", "By Löwdin's projections, S's p orbital along the axis of Vzz holds 1.43 electrons, and the two across it 1.54 each on average. These counts move charge from anions to cations, so they compare only between sites with like neighbours, and to about 0.03 electron. In our tests an imbalance of under 0.2 electron followed the gradient poorly.", "The remaining notes are on the crystal's structure and ground state.", "The crystal lies 8 meV per atom above another structure of this formula, a measured one (COD 9013399) in space group P4_2/m.", "The ground state's bands, in r²SCAN, touch or overlap only slightly, and that functional can close a real gap."]}, "run_times": {"this_property": ["r²SCAN single point with electric field gradients (4 atoms, 13,312 k-points): 17 s on 16 vCPUs (AMD EPYC).", "r²SCAN single point with electric field gradients (4 atoms, 5,202 k-points): 23 s on 4 vCPUs (AMD EPYC).", "r²SCAN single point (4 atoms, 2,744 k-points): 15 s on 4 vCPUs (AMD EPYC).", "Together these used 7.1 vCPU-minutes."]}}